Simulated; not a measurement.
{"material": "Ag(111) on BaO-ended BaTiO₃(001) (cubic perovskite structure)", "family": "metal films on oxides and halides", "design": {"metal": "Ag(111)", "substrate": "BaTiO3(001):BaO"}, "interface": "Ag(111) on BaO-ended BaTiO₃(001) (cubic perovskite structure)", "metal_structure": "fcc", "model": "A clean film on a clean face, at 0 K. It is strained to a common cell with at least six of its atoms to a layer, and never to a smaller one or a multiple of that, even where the two lattices match, so it usually meets the face at many different sites. The work of adhesion is the work to part them, or twice the metal's surface energy if that is less. The contact angle follows from it by the Young–Dupré equation.", "method": "r²SCAN+rVV10 with PAW, in the DFT code. The learned potential PET-MAD searched for the face's reconstruction and the film's placing, and DFT relaxed the lowest that it found, with the ceramic's lower half held and the film's outer layers rigid. There is no dipole correction. Each material's crystal, the ceramic's surface energy and the metal's were calculated once beforehand, and aren't among this design's timed runs. The crystals are from the DFT code, and a surface energy whose method isn't given above is from the DFT code.", "check_against_measurements": {"summary": "The work of adhesion was compared with published wetting, mostly read at second hand (Harding 1970, Ogino 1973, Li 1992, Gladkikh 2015, and others). Nearly all is of liquid drops, whose works were divided by 0.78, the median ratio of the liquids' measured tensions to the calculated surface energies. On 46 pairs, changes were 0.73 J/m² off, against 0.84 for predicting none, but changes of substrate alone were no better than predicting none, and Fe, Co and Ni on silica came out about 1 J/m² too low. So the least change is supported only for a change of metal. A single contact angle, fitted to all pairs, does better, at 0.60. Pairs that reacted in the laboratory were left out, though some are allowed here, such as Ti on MgO. The angle was not scored, and the height and the barrier are unchecked. Three pairs that were found later, on Y₂O₃ and BaTiO₃, were missed by 0.4 to 0.6 J/m², and leave those figures nearly as they are. Only 16 of the listed crystals were compared, so the rest are unchecked, as are films of Sb, Bi and compounds.", "properties": {"work of adhesion": {"bar": "missed, with an error in a change of 0.73 J/m² where at most 0.45 was allowed, and 73% of signs right where 80% were needed", "least_change_taken_as_resolved": "0.8 J/m²"}}, "failed": {"a work of adhesion's change between two substrates": "an error in a change of 0.68 J/m², against a bar of 0.45 and 0.60 for predicting no change"}}, "known_limit": "The work to part is the strained film's, while the metal's surface energy is the unstrained one. The contact angle, the cap on the work of adhesion and any interface energy therefore mix the two, and may be biased where the strain changes the film's area by over 5%, as it does in this cell. The size of that bias wasn't calculated.", "warnings": ["There is no Hubbard U, and no spin unless the metal is a magnet, so electrons that pass to the oxide's cations are poorly described."], "caution": "Some of these results are doubtful; see the notes after them.", "work_of_adhesion_J_per_m2": 0.6, "work_to_part_J_per_m2": 0.6, "work_to_part_before_sides_relax_J_per_m2": 0.72, "work_to_part_by_PET_MAD_J_per_m2": 0.42, "given_back_as_sides_relax_J_per_m2": {"film": 0.07, "ceramic": 0.05}, "contact_angle_degrees": null, "metal_surface_energy_J_per_m2": 1.24, "ceramic_surface_energy_mean_of_both_faces_J_per_m2": 1.28, "first_layer_above_highest_ceramic_atom_angstrom": 3.2, "first_layer_to_nearest_ceramic_atom": {"Ag–Ba": {"least_angstrom": 3.48, "mean_angstrom": 3.72, "film_atoms": 12, "film_atoms_near_the_least": 10, "near_means_within_angstrom": 0.35}, "Ag–O": {"least_angstrom": 2.27, "mean_angstrom": 3.7, "film_atoms": 12, "film_atoms_near_the_least": 1, "near_means_within_angstrom": 0.35}, "Ag–Ti": {"least_angstrom": 4.32, "mean_angstrom": 5.45, "film_atoms": 12, "film_atoms_near_the_least": 1, "near_means_within_angstrom": 0.35}}, "in_the_top_angstrom_of_a_cell_of_the_bare_face": "1 O and 1 Ba", "area_angstrom2": 79.3, "film_principal_strains": [-0.0228, -0.0597], "angle_as_laid_between_film_shortest_in_plane_bond_and_face_shortest_repeat_degrees": 14.0, "k_mesh": [5, 2, 1], "electron_barrier_with_HSE06_edges_eV": 1.94, "ceramic_HSE06_gap_on_its_mesh_eV": 3.24, "barrier_range_over_the_middle_atoms_eV": 0.33, "barrier_definition": "The bulk's HSE06 conduction edge, lined up on the electrostatic potential at the slab's middle atoms, less the slab's r²SCAN+rVV10 Fermi level. The range is the span of those atoms' line-ups. That span is between single sites of a thin, relaxed slab, and isn't the mean's error. In 173 test designs the innermost atoms alone moved the mean by at most about 0.25 eV.", "structure_relaxed_by_PET_MAD": {"cell_angstrom": [[3.982, 3.982, 0.0], [-7.965, 11.947, 0.0], [0.0, 0.0, 31.802]], "elements": ["Ba", "Ba", "Ba", "Ba", "Ba", "O", "O", "O", "O", "O", "Ti", "Ti", "Ti", "Ti", "Ti", "O", "O", "O", "O", "O", "O", "O", "O", "O", "O", "Ba", "Ba", "Ba", "Ba", "Ba", "O", "O", "O", "O", "O", "Ti", "Ti", "Ti", "Ti", "Ti", "O", "O", "O", "O", "O", "O", "O", "O", "O", "O", "Ba", "Ba", "Ba", "Ba", "Ba", "O", "O", "O", "O", "O", "Ti", "Ti", "Ti", "Ti", "Ti", "O", "O", "O", "O", "O", "O", "O", "O", "O", "O", "Ag", "Ag", "Ag", "Ag", "Ag", "Ag", "Ag", "Ag", "Ag", "Ag", "Ag", "Ag", "Ag", "Ag", "Ag", "Ag", "Ag", "Ag", "Ag", "Ag", "Ag", "Ag", "Ag", "Ag", "Ag", "Ag", "Ag", "Ag", "Ag", "Ag", "Ag", "Ag", "Ag", "Ag", "Ag", "Ag", "Ag", "Ag", "Ag", "Ag", "Ag", "Ag", "Ag", "Ag", "Ag", "Ag", "Ag", "Ag"], "positions_angstrom": [[-4.006, 7.937, 15.522], [-4.0, 11.916, 15.5], [-7.986, 11.926, 15.525], [-0.031, 3.962, 15.506], [-0.029, 7.94, 15.518], [-1.974, 5.981, 15.44], [-1.976, 9.967, 15.442], [-5.951, 9.961, 15.438], [2.007, 1.999, 15.482], [2.001, 5.992, 15.44], [-2.047, 5.93, 13.595], [-2.042, 9.909, 13.594], [-6.023, 9.909, 13.6], [-6.024, 13.896, 13.606], [1.934, 5.932, 13.6], [0.028, 9.964, 13.538], [-3.953, 9.962, 13.533], [-3.956, 13.948, 13.547], [0.036, 2.001, 13.549], [0.029, 5.981, 13.534], [-1.977, 7.983, 13.539], [-1.978, 11.966, 13.535], [-5.958, 11.973, 13.548], [2.007, 3.999, 13.55], [-1.979, 4.001, 13.533], [-3.991, 7.957, 11.5], [-3.991, 11.94, 11.502], [-0.008, -0.008, 11.505], [-0.007, 3.973, 11.502], [-0.008, 7.955, 11.5], [-1.986, 5.978, 11.452], [-1.985, 9.959, 11.453], [-5.97, 9.962, 11.453], [1.997, 1.995, 11.464], [2.0, 5.974, 11.453], [-1.991, 5.974, 9.522], [-1.991, 9.956, 9.522], [-5.974, 9.956, 9.522], [1.991, 1.991, 9.522], [1.991, 5.974, 9.522], [-3.982, 5.974, 9.522], [-3.982, 9.956, 9.522], [-3.982, 13.938, 9.522], [0.0, 1.991, 9.522], [0.0, 5.974, 9.522], [-1.991, 7.965, 9.522], [-1.991, 11.947, 9.522], [-5.974, 11.947, 9.522], [1.991, 3.982, 9.522], [-1.991, 3.982, 9.522], [-3.973, 7.974, 7.445], [-3.973, 11.956, 7.445], [-7.955, 11.956, 7.445], [0.009, 3.991, 7.445], [0.009, 7.974, 7.445], [-2.004, 5.961, 7.501], [-2.004, 9.943, 7.501], [-5.986, 9.943, 7.501], [-5.986, 13.925, 7.501], [1.979, 5.961, 7.501], [-1.915, 6.048, 5.63], [-1.915, 10.03, 5.63], [-5.898, 10.03, 5.63], [-5.898, 14.012, 5.63], [2.067, 6.048, 5.63], [-0.102, 9.892, 5.5], [-4.084, 9.892, 5.5], [-4.084, 13.875, 5.5], [-0.102, 1.928, 5.5], [-0.102, 5.91, 5.5], [-2.054, 7.863, 5.5], [-2.054, 11.845, 5.5], [-6.037, 11.845, 5.5], [1.928, 3.88, 5.5], [-2.054, 3.88, 5.5], [-2.585, 10.595, 18.882], [-1.916, 7.934, 18.975], [-9.209, 17.22, 18.922], [-6.546, 16.528, 18.977], [-5.905, 13.904, 18.322], [-5.248, 11.285, 19.001], [-0.602, 12.593, 19.058], [0.077, 9.924, 18.978], [-7.21, 19.202, 19.044], [-4.536, 18.538, 18.991], [-3.907, 15.895, 19.054], [-3.278, 13.257, 18.988], [-2.103, 12.097, 21.486], [-1.434, 9.446, 21.472], [-8.735, 18.734, 21.489], [-6.071, 18.065, 21.489], [-5.42, 15.406, 21.469], [-4.758, 12.77, 21.469], [-4.085, 10.115, 21.488], [0.559, 11.436, 21.498], [-6.739, 20.729, 21.49], [-8.07, 16.082, 21.477], [-3.411, 17.413, 21.47], [-2.759, 14.753, 21.497], [-1.614, 13.609, 23.95], [-0.95, 10.954, 23.95], [-0.287, 8.299, 23.95], [-5.596, 19.582, 23.95], [-4.933, 16.928, 23.95], [-4.269, 14.272, 23.95], [-3.605, 11.618, 23.95], [-2.942, 8.963, 23.95], [-2.278, 6.308, 23.95], [-7.588, 17.591, 23.95], [-6.924, 14.936, 23.95], [-6.26, 12.281, 23.95], [-2.499, 10.511, 26.302], [-1.835, 7.856, 26.302], [-9.136, 17.149, 26.302], [-6.482, 16.485, 26.302], [-5.818, 13.83, 26.302], [-5.154, 11.175, 26.302], [-0.508, 12.503, 26.302], [0.156, 9.848, 26.302], [-7.145, 19.14, 26.302], [-4.49, 18.476, 26.302], [-3.826, 15.821, 26.302], [-3.163, 13.166, 26.302]]}, "structure_relaxed_by_DFT": {"cell_angstrom": [[3.982, 3.982, 0.0], [-7.965, 11.947, 0.0], [0.0, 0.0, 31.802]], "elements": ["Ba", "Ba", "Ba", "Ba", "Ba", "O", "O", "O", "O", "O", "Ti", "Ti", "Ti", "Ti", "Ti", "O", "O", "O", "O", "O", "O", "O", "O", "O", "O", "Ba", "Ba", "Ba", "Ba", "Ba", "O", "O", "O", "O", "O", "Ti", "Ti", "Ti", "Ti", "Ti", "O", "O", "O", "O", "O", "O", "O", "O", "O", "O", "Ba", "Ba", "Ba", "Ba", "Ba", "O", "O", "O", "O", "O", "Ti", "Ti", "Ti", "Ti", "Ti", "O", "O", "O", "O", "O", "O", "O", "O", "O", "O", "Ag", "Ag", "Ag", "Ag", "Ag", "Ag", "Ag", "Ag", "Ag", "Ag", "Ag", "Ag", "Ag", "Ag", "Ag", "Ag", "Ag", "Ag", "Ag", "Ag", "Ag", "Ag", "Ag", "Ag", "Ag", "Ag", "Ag", "Ag", "Ag", "Ag", "Ag", "Ag", "Ag", "Ag", "Ag", "Ag", "Ag", "Ag", "Ag", "Ag", "Ag", "Ag", "Ag", "Ag", "Ag", "Ag", "Ag", "Ag"], "positions_angstrom": [[-3.995, 7.947, 15.453], [-3.982, 11.922, 15.429], [-7.97, 11.941, 15.424], [-0.023, 3.98, 15.436], [-0.02, 7.954, 15.454], [-1.981, 5.979, 15.416], [-1.985, 9.966, 15.417], [-5.955, 9.961, 15.41], [2.005, 1.998, 15.556], [1.998, 5.99, 15.413], [-2.032, 5.947, 13.556], [-2.02, 9.918, 13.554], [-5.994, 9.915, 13.563], [-6.0, 13.914, 13.501], [1.946, 5.956, 13.566], [0.016, 9.963, 13.512], [-3.966, 9.962, 13.503], [-3.974, 13.95, 13.53], [0.041, 2.004, 13.533], [0.021, 5.981, 13.507], [-1.983, 7.979, 13.512], [-1.982, 11.966, 13.505], [-5.96, 11.985, 13.53], [2.005, 3.987, 13.532], [-1.983, 3.995, 13.504], [-3.986, 7.959, 11.475], [-3.976, 11.933, 11.48], [-0.004, -0.004, 11.486], [-0.015, 3.989, 11.481], [-0.006, 7.961, 11.475], [-1.988, 5.976, 11.457], [-1.987, 9.958, 11.457], [-5.979, 9.969, 11.453], [1.995, 1.995, 11.513], [2.006, 5.967, 11.454], [-1.991, 5.974, 9.522], [-1.991, 9.956, 9.522], [-5.974, 9.956, 9.522], [1.991, 1.991, 9.522], [1.991, 5.974, 9.522], [-3.982, 5.974, 9.522], [-3.982, 9.956, 9.522], [-3.982, 13.938, 9.522], [0.0, 1.991, 9.522], [0.0, 5.974, 9.522], [-1.991, 7.965, 9.522], [-1.991, 11.947, 9.522], [-5.974, 11.947, 9.522], [1.991, 3.982, 9.522], [-1.991, 3.982, 9.522], [-3.973, 7.974, 7.445], [-3.973, 11.956, 7.445], [-7.955, 11.956, 7.445], [0.009, 3.991, 7.445], [0.009, 7.974, 7.445], [-2.004, 5.961, 7.501], [-2.004, 9.943, 7.501], [-5.986, 9.943, 7.501], [-5.986, 13.925, 7.501], [1.979, 5.961, 7.501], [-1.915, 6.048, 5.63], [-1.915, 10.03, 5.63], [-5.898, 10.03, 5.63], [-5.898, 14.012, 5.63], [2.067, 6.048, 5.63], [-0.102, 9.892, 5.5], [-4.084, 9.892, 5.5], [-4.084, 13.875, 5.5], [-0.102, 1.928, 5.5], [-0.102, 5.91, 5.5], [-2.054, 7.863, 5.5], [-2.054, 11.845, 5.5], [-6.037, 11.845, 5.5], [1.928, 3.88, 5.5], [-2.054, 3.88, 5.5], [-2.601, 10.611, 18.748], [-1.925, 7.944, 18.848], [-9.212, 17.224, 18.781], [-6.543, 16.511, 18.837], [-5.921, 13.916, 17.825], [-5.273, 11.327, 18.849], [-0.626, 12.618, 18.89], [0.068, 9.936, 18.848], [-7.204, 19.2, 18.881], [-4.518, 18.536, 18.849], [-3.918, 15.907, 18.904], [-3.319, 13.281, 18.84], [-2.118, 12.1, 21.276], [-1.446, 9.451, 21.278], [-8.744, 18.735, 21.285], [-6.078, 18.064, 21.289], [-5.43, 15.404, 21.262], [-4.771, 12.775, 21.27], [-4.096, 10.12, 21.279], [0.545, 11.44, 21.295], [-6.749, 20.731, 21.285], [-8.08, 16.084, 21.276], [-3.419, 17.414, 21.267], [-2.769, 14.753, 21.298], [-1.646, 13.614, 23.701], [-0.982, 10.959, 23.701], [-0.318, 8.304, 23.701], [-5.628, 19.588, 23.701], [-4.964, 16.933, 23.701], [-4.301, 14.278, 23.701], [-3.637, 11.623, 23.701], [-2.973, 8.968, 23.701], [-2.31, 6.313, 23.701], [-7.619, 17.597, 23.701], [-6.956, 14.942, 23.701], [-6.292, 12.287, 23.701], [-2.531, 10.517, 26.054], [-1.867, 7.862, 26.054], [-9.168, 17.154, 26.054], [-6.513, 16.49, 26.054], [-5.849, 13.836, 26.054], [-5.186, 11.181, 26.054], [-0.54, 12.508, 26.054], [0.124, 9.853, 26.054], [-7.177, 19.145, 26.054], [-4.522, 18.482, 26.054], [-3.858, 15.827, 26.054], [-3.194, 13.172, 26.054]]}, "notes_on_the_results": {"warnings": ["The first layer has been pulled out of shape. For 1 of its 12 Ag, the nearest atom of the film's other layers is 3.78 Å away, against 2.83 Å as it was laid. Parting the film just behind that layer wasn't calculated."], "why_null": "Values of contact_angle_degrees that aren't known to be sound are left out."}, "run_times": ["search of a film's placings with PET-MAD (123 atoms): 93 s on 16 vCPUs (AMD EPYC).", "r²SCAN+rVV10 relaxation of a slab, 5 runs (48 to 123 atoms): 87 to 1,463 s each on 16 vCPUs (AMD EPYC).", "r²SCAN+rVV10 relaxation of a joined cell (123 atoms): 323 s on 16 vCPUs (AMD EPYC).", "r²SCAN+rVV10 relaxation of a bare slab, 2 runs (75 atoms): 125 to 208 s each on 16 vCPUs (AMD EPYC).", "r²SCAN+rVV10 relaxation of a bare film in the DFT code, 2 runs (48 atoms): 103 to 479 s each on 16 vCPUs (AMD EPYC, Intel Xeon).", "r²SCAN+rVV10 single point of a crystal (5 atoms): 4 s on 16 vCPUs (Intel Xeon).", "HSE06 single point of a crystal (5 atoms): 20 s on 16 vCPUs (Intel Xeon).", "r²SCAN+rVV10 single point of a joined cell (123 atoms): 231 s on 16 vCPUs (Intel Xeon)."]}